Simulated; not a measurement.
{"formula": "SrRu4Sn6", "space_group": "I-42m", "property": "plasma frequency and Fermi velocity", "method": {"name": "r²SCAN", "program": "The DFT code and BoltzTraP2 26.3.1", "known_error": "In our tests on 28 metals, its plasma frequencies missed the measured ones by 13% in the median and were mostly too high, most of all in the magnets Fe and FeSn, at 1.7 and 2.6 times the measured."}, "notes": ["BoltzTraP2 interpolated the bands from 550 irreducible k-points. The sums over the Fermi surface are at 300 K, without spin–orbit coupling. The plasma frequency is Drude's, unscreened. All electrons are taken to have one mean free path λ, which isn't calculated. Correlations that make electrons heavier are left out."], "values": {"plasma_frequency_eV": 0.99, "rms_fermi_velocity_1e5_m_per_s": 1.26, "resistivity_times_mean_free_path_1e-16_ohm_m2": 72.6, "lowest_plasma_frequency_eV": 0.86, "highest_plasma_frequency_eV": 1.22, "resistivity_times_mean_free_path_along_best_axis_1e-16_ohm_m2": 48.5, "resistivity_times_mean_free_path_along_worst_axis_1e-16_ohm_m2": 96.7}, "structure": {"cell": {"a": 6.95, "c": 9.82}, "sites": [["Sr", "2a", 0, 0, 0], ["Ru", "8i", 0.163, 0.163, 0.4171], ["Sn", "4c", 0, 0.5, 0], ["Sn", "8i", 0.1822, 0.1822, 0.7052]], "relaxed_in": "r²SCAN", "starting_structure": "a calculated one, made by putting other elements into a structure from the Materials Project or the Crystallography Open Database and relaxing it with the learned potential PET-OMat"}, "ground_state": {"method": "r²SCAN", "program": "dft", "energy_above_hull_meV_per_atom": 0, "magnetic_order": "none"}, "notes_on_the_results": {"notes": ["The plasma frequency is 0.86 eV in the ab plane and 1.22 along c, with a root mean square of 0.99. On their own k-mesh, these sums have 0.51 states per eV and atom at the Fermi level.", "The resistivity times λ is 96.7 × 10⁻¹⁶ Ω m² in the ab plane and 48.5 along c, with a harmonic mean of 72.6."]}, "run_times": {"this_property": ["r²SCAN single point with band energies (11 atoms, 192 k-points, bands at 40 k-points): 27 s on 4 vCPUs (AMD EPYC).", "r²SCAN single point with band energies, 6 runs (11 atoms, 192 k-points): from 16 s (bands at 102 k-points) to 47 s (bands at 550 k-points) on 16 vCPUs (AMD EPYC), summing to 3.4 min.", "BoltzTraP2, band interpolation and Boltzmann transport, 4 runs (11 atoms): from 3 s (4 bands, 40 irreducible k-points) to 5 s (5 bands, 550 irreducible k-points) on 4 vCPUs (AMD EPYC), summing to 14 s.", "Together these used 58 vCPU-minutes."]}}